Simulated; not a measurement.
{"formula": "Sr2MgPt4Sb3", "space_group": "P-4m2", "property": "electric field gradients and quadrupole couplings", "method": {"name": "r²SCAN", "program": "our DFT code", "known_error": "In our tests on 74 crystals, 83 quadrupole couplings of various elements lay typically 10% from the measured ones, and within 25% four times in five, though small ones can be far off."}, "notes": ["The gradients are for atoms at rest. Vzz is the tensor's principal value of largest size. A coupling is the size of eQVzz/h, for the isotope's tabulated quadrupole moment Q (Stone, IAEA, INDC(NDS)-0833, 2021). A site's number counts its element's sites in the structure's order. The gradients are calculated with harder PAW data than usual, which can change the gradients at elements other than Pt by about a tenth.", "Spin–orbit coupling is left out, which can move the gradients at and beside Pt and Sb. In our tests it moved some heavy elements' by next to nothing, and Bi's in Bi₂Se₃ by over half."], "caution": "Some of these results are doubtful; see the notes after them.", "structure": {"cell": {"a": 4.599, "c": 10.737}, "sites": [["Sr", "2g", 0, 0.5, 0.2579], ["Mg", "1a", 0, 0, 0], ["Pt", "1c", 0.5, 0.5, 0.5], ["Pt", "1d", 0, 0, 0.5], ["Pt", "2g", 0, 0.5, 0.8728], ["Sb", "1b", 0.5, 0.5, 0], ["Sb", "2g", 0, 0.5, 0.6287]], "relaxed_in": "r²SCAN", "starting_structure": "a calculated one from the Alexandria database"}, "values": {"sites": {"Sr": {"Vzz_1e21_V_per_m2": 0.93, "asymmetry": 0.22, "isotope": "87Sr", "quadrupole_coupling_size_MHz": 6.84, "highest_NQR_line_MHz": 1.14}, "Mg": {"Vzz_1e21_V_per_m2": 0.84, "asymmetry": 0.0, "isotope": "25Mg", "quadrupole_coupling_size_MHz": 4.05, "highest_NQR_line_MHz": 1.21}, "Sb1": {"Vzz_1e21_V_per_m2": null}, "Sb2": {"Vzz_1e21_V_per_m2": null}}}, "ground_state": {"method": "r²SCAN", "program": "our DFT code", "energy_above_hull_meV_per_atom": 24, "magnetic_order": "none"}, "notes_on_the_results": {"notes": ["In 10²¹ V/m², Vzz comes out as −0.81 (asymmetry 0.00) at Sb1 and −0.42 (asymmetry 0.67) at Sb2. That isn't given as a value, since it changes much with the k-points.", "At Pt1, a coarser mesh of k-points changes the gradient by 6%.", "At Pt2, a coarser mesh of k-points changes the gradient by 16%.", "By Löwdin's projections, Pt1's d orbitals hold 9.15 electrons, and dxy + dx²−y² − (dxz + dyz)/2 − dz² is +0.02, with z along the axis of Vzz; Pt2's d orbitals hold 9.15 electrons, and dxy + dx²−y² − (dxz + dyz)/2 − dz² is +0.02, with z along the axis of Vzz; Pt3's d orbitals hold 9.24 electrons, and dxy + dx²−y² − (dxz + dyz)/2 − dz² is −0.08, with z along the axis of Vzz. These counts move charge from anions to cations, so they compare only between sites with like neighbours, and to about 0.03 electron. A positive imbalance makes Vzz more positive, but uneven p orbitals, which aren't counted, often outweigh it.", "The gradient at Pt1, Pt2 and Pt3 is what is left of large parts that cancel. In our repeats of gradients over 0.3 × 10²¹ V/m² that passed our other checks, our DFT code's and VASP's sizes differed by over a quarter at 3 of 36 sites of Pd and 12 of 55 of Pt.", "At Sr and Mg, a coarser mesh of k-points may change the gradient by up to a quarter, or by 0.04 × 10²¹ V/m² where it is small."]}, "run_times": {"this_property": ["Our DFT code, r²SCAN single point with electric field gradients (10 atoms, 1,690 k-points, 800 eV cutoff): 80 s on 16 vCPUs (AMD EPYC).", "Our DFT code, r²SCAN single point with electric field gradients (10 atoms, 784 k-points, 800 eV cutoff): 2.8 min on 4 vCPUs (AMD EPYC).", "Our DFT code, r²SCAN single point (10 atoms, 384 k-points): 56 s on 4 vCPUs (AMD EPYC).", "Together these used 36 vCPU-minutes."]}}